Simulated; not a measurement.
{"series": "Dopants on 1.67% of the O sites of β-Ga₂O₃ (9.5×10²⁰ cm⁻³)", "what_changes": "the dopant", "about": "These values are gathered from the members' own records, and the series may have further members that aren't given here. A pair of members is compared in the methods that have both. The methods disagree on it if two put it in opposite orders, each by more than any stated margin, and it's otherwise too close to tell if one is within that margin. Signs are counted likewise. A percentage is null where the mean size is within the margin. Agreement between methods doesn't show that they're right.", "quantities": [{"quantity": "free electrons for each dopant, with holes negative", "methods_and_checks": ["Plane-wave PAW calculations in VASP 6.6.1 (our patched build) of ordered supercells with the undoped lattice, on r²SCAN's structures (with rVV10 in a layered host), with no spin–orbit coupling. Our own script unfolds their bands onto the host's."], "members": [{"member": "H", "note": "It takes the site O 4i, beside 3 Ga (1 of them tetrahedral). Another site or form lies close, and the other methods might prefer it. In HSE06, r²SCAN, TASK and LAK its effect on the Fermi level is uncertain.", "HSE06": 1.0, "r²SCAN": 1.0, "TASK": 1.0, "LAK": 1.0}, {"member": "F", "note": "It takes the site O 4i, beside 3 Ga (1 of them tetrahedral). Another site or form lies close, and the other methods might prefer it.", "HSE06": 1.0, "r²SCAN": 1.0, "TASK": 1.0, "LAK": 1.0}, {"member": "Cl", "note": "It takes the site O 4i, beside 3 Ga (1 of them tetrahedral).", "HSE06": 1.0, "r²SCAN": 1.0, "TASK": 1.0, "LAK": 1.0}], "agreement": {"margin": 0.15, "all methods": {"on_each_member's_sign": {"agree": 3, "disagree": 0}, "on_each_pair's_order": {"agree": 0, "disagree": 0, "too_close_to_tell": 3}}, "r²SCAN against HSE06": {"on_each_member's_sign": {"agree": 3, "disagree": 0}, "on_each_pair's_order": {"agree": 0, "disagree": 0, "too_close_to_tell": 3}, "mean_difference": 0.0, "mean_absolute_difference_as_percent_of_the_mean_size": 0.0, "mean_absolute_difference_in_changes_between_members_as_percent_of_their_mean_size": null}, "TASK against HSE06": {"on_each_member's_sign": {"agree": 3, "disagree": 0}, "on_each_pair's_order": {"agree": 0, "disagree": 0, "too_close_to_tell": 3}, "mean_difference": 0.0, "mean_absolute_difference_as_percent_of_the_mean_size": 0.0, "mean_absolute_difference_in_changes_between_members_as_percent_of_their_mean_size": null}, "LAK against HSE06": {"on_each_member's_sign": {"agree": 3, "disagree": 0}, "on_each_pair's_order": {"agree": 0, "disagree": 0, "too_close_to_tell": 3}, "mean_difference": 0.0, "mean_absolute_difference_as_percent_of_the_mean_size": 0.0, "mean_absolute_difference_in_changes_between_members_as_percent_of_their_mean_size": null}}}, {"quantity": "the change in the gap between the host's band edges, at the undoped lattice, in eV", "methods_and_checks": ["Plane-wave PAW calculations in VASP 6.6.1 (our patched build) of ordered supercells with the undoped lattice, on r²SCAN's structures (with rVV10 in a layered host), with no spin–orbit coupling. Our own script unfolds their bands onto the host's. None of these functionals has the carriers' dynamical screening, which narrows a real doped crystal's gap, and only the hybrid has part of their exchange. The gap's narrowing by carriers missed our check: for Si in β-Ga₂O₃ and Zn in GaAs, HSE06 gave only about 12% of that inferred from measurements, and the meta-GGAs about 5%. For 11 isovalent dopants in tetrahedral hosts and In₂O₃, HSE06's change of gap, with the lattice free, always had the measured sign, and a median error of 0.02 eV, or 18% (15 to 34% in the meta-GGAs). It missed our check on the differences between one host's dopants. The array's shape matters. For 147 dopants in two shapes of cell, scaled to one concentration, r²SCAN's change of gap differed by a median of 0.012 eV (28% of it), and for one in ten by over 0.04 eV, or more than its own size. The edges are the host's own, at a point 0.70 Å⁻¹ from Γ and at Γ, and each is the mean of any states that the dopant splits, at one k-point of the cell. Its own states, a split-off one or another valley may lie further into the gap."], "members": [{"member": "H", "note": "It takes the site O 4i, beside 3 Ga (1 of them tetrahedral). Another site or form lies close, and the other methods might prefer it. In HSE06, r²SCAN, TASK and LAK its effect on the Fermi level is uncertain.", "HSE06": 0.031, "r²SCAN": 0.128, "TASK": 0.082, "LAK": 0.124}, {"member": "F", "note": "It takes the site O 4i, beside 3 Ga (1 of them tetrahedral). Another site or form lies close, and the other methods might prefer it.", "HSE06": -0.155, "r²SCAN": -0.059, "TASK": -0.077, "LAK": -0.06}, {"member": "Cl", "note": "It takes the site O 4i, beside 3 Ga (1 of them tetrahedral).", "HSE06": -0.1, "r²SCAN": 0.002, "TASK": -0.03, "LAK": 0.012}], "agreement": {"margin": 0.01, "all methods": {"on_each_member's_sign": {"agree": 2, "disagree": 1}, "on_each_pair's_order": {"agree": 3, "disagree": 0}}, "r²SCAN against HSE06": {"on_each_member's_sign": {"agree": 2, "disagree": 0, "too_close_to_tell": 1}, "on_each_pair's_order": {"agree": 3, "disagree": 0}, "mean_difference": 0.0983, "mean_absolute_difference_as_percent_of_the_mean_size": 103.1, "mean_absolute_difference_in_changes_between_members_as_percent_of_their_mean_size": 3.2}, "TASK against HSE06": {"on_each_member's_sign": {"agree": 3, "disagree": 0}, "on_each_pair's_order": {"agree": 3, "disagree": 0}, "mean_difference": 0.0663, "mean_absolute_difference_as_percent_of_the_mean_size": 69.6, "mean_absolute_difference_in_changes_between_members_as_percent_of_their_mean_size": 14.5}, "LAK against HSE06": {"on_each_member's_sign": {"agree": 2, "disagree": 1}, "on_each_pair's_order": {"agree": 3, "disagree": 0}, "mean_difference": 0.1, "mean_absolute_difference_as_percent_of_the_mean_size": 104.9, "mean_absolute_difference_in_changes_between_members_as_percent_of_their_mean_size": 10.2}}}, {"quantity": "the change in the gap once the lattice is free, in eV", "methods_and_checks": ["Plane-wave PAW calculations in VASP 6.6.1 (our patched build) of ordered supercells with the undoped lattice, on r²SCAN's structures (with rVV10 in a layered host), with no spin–orbit coupling. Our own script unfolds their bands onto the host's. None of these functionals has the carriers' dynamical screening, which narrows a real doped crystal's gap, and only the hybrid has part of their exchange. The gap's narrowing by carriers missed our check: for Si in β-Ga₂O₃ and Zn in GaAs, HSE06 gave only about 12% of that inferred from measurements, and the meta-GGAs about 5%. For 11 isovalent dopants in tetrahedral hosts and In₂O₃, HSE06's change of gap, with the lattice free, always had the measured sign, and a median error of 0.02 eV, or 18% (15 to 34% in the meta-GGAs). It missed our check on the differences between one host's dopants. The array's shape matters. For 147 dopants in two shapes of cell, scaled to one concentration, r²SCAN's change of gap differed by a median of 0.012 eV (28% of it), and for one in ten by over 0.04 eV, or more than its own size. The edges are the host's own, at a point 0.70 Å⁻¹ from Γ and at Γ, and each is the mean of any states that the dopant splits, at one k-point of the cell. Its own states, a split-off one or another valley may lie further into the gap. To that is added the undoped host's change of gap, in r²SCAN, under the strain that would free the doped cell."], "members": [{"member": "H", "note": "It takes the site O 4i, beside 3 Ga (1 of them tetrahedral). Another site or form lies close, and the other methods might prefer it. In HSE06, r²SCAN, TASK and LAK its effect on the Fermi level is uncertain.", "HSE06": -0.017, "r²SCAN": 0.08, "TASK": 0.034, "LAK": 0.076}, {"member": "F", "note": "It takes the site O 4i, beside 3 Ga (1 of them tetrahedral). Another site or form lies close, and the other methods might prefer it.", "HSE06": -0.213, "r²SCAN": -0.117, "TASK": -0.136, "LAK": -0.119}, {"member": "Cl", "note": "It takes the site O 4i, beside 3 Ga (1 of them tetrahedral).", "HSE06": -0.224, "r²SCAN": -0.123, "TASK": -0.154, "LAK": -0.112}], "agreement": {"margin": 0.01, "all methods": {"on_each_member's_sign": {"agree": 2, "disagree": 1}, "on_each_pair's_order": {"agree": 2, "disagree": 0, "too_close_to_tell": 1}}, "r²SCAN against HSE06": {"on_each_member's_sign": {"agree": 2, "disagree": 1}, "on_each_pair's_order": {"agree": 2, "disagree": 0, "too_close_to_tell": 1}, "mean_difference": 0.098, "mean_absolute_difference_as_percent_of_the_mean_size": 64.8, "mean_absolute_difference_in_changes_between_members_as_percent_of_their_mean_size": 2.4}, "TASK against HSE06": {"on_each_member's_sign": {"agree": 2, "disagree": 1}, "on_each_pair's_order": {"agree": 3, "disagree": 0}, "mean_difference": 0.066, "mean_absolute_difference_as_percent_of_the_mean_size": 43.6, "mean_absolute_difference_in_changes_between_members_as_percent_of_their_mean_size": 12.6}, "LAK against HSE06": {"on_each_member's_sign": {"agree": 2, "disagree": 1}, "on_each_pair's_order": {"agree": 2, "disagree": 0, "too_close_to_tell": 1}, "mean_difference": 0.0997, "mean_absolute_difference_as_percent_of_the_mean_size": 65.9, "mean_absolute_difference_in_changes_between_members_as_percent_of_their_mean_size": 9.2}}}, {"quantity": "the Fermi level's depth into the conduction band, in eV", "methods_and_checks": ["Plane-wave PAW calculations in VASP 6.6.1 (our patched build) of ordered supercells with the undoped lattice, on r²SCAN's structures (with rVV10 in a layered host), with no spin–orbit coupling. Our own script unfolds their bands onto the host's. The rise of the absorption edge, or of the Fermi level over the valence edge, missed our check: for 10 donors in oxides and GaN, HSE06's was always above the measured one, by a median of 0.24 eV, or 82%, and the meta-GGAs' by 0.23 to 0.29 eV. It had the right order in 39 of the 41 pairs of one lab's samples that differ by over 0.05 eV. Between two shapes of cell, for 120 donors and acceptors in r²SCAN, the dopant's effect on the Fermi level differed by a median of 0.006 eV (2% of its depth), and for one in ten by over 0.04 eV (9%). Its effect on the mass differed by under 4% of the mass for nine in ten."], "members": [{"member": "H", "note": "It takes the site O 4i, beside 3 Ga (1 of them tetrahedral). Another site or form lies close, and the other methods might prefer it. In HSE06, r²SCAN, TASK and LAK its effect on the Fermi level is uncertain.", "HSE06": 0.884, "r²SCAN": 0.859, "TASK": 0.783, "LAK": 0.844}, {"member": "F", "note": "It takes the site O 4i, beside 3 Ga (1 of them tetrahedral). Another site or form lies close, and the other methods might prefer it.", "HSE06": 1.062, "r²SCAN": 1.036, "TASK": 0.965, "LAK": 1.016}, {"member": "Cl", "note": "It takes the site O 4i, beside 3 Ga (1 of them tetrahedral).", "HSE06": 1.062, "r²SCAN": 1.036, "TASK": 0.966, "LAK": 1.015}], "agreement": {"margin": 0.03, "all methods": {"on_each_member's_sign": {"agree": 3, "disagree": 0}, "on_each_pair's_order": {"agree": 2, "disagree": 0, "too_close_to_tell": 1}}, "r²SCAN against HSE06": {"on_each_member's_sign": {"agree": 3, "disagree": 0}, "on_each_pair's_order": {"agree": 2, "disagree": 0, "too_close_to_tell": 1}, "mean_difference": -0.0257, "mean_absolute_difference_as_percent_of_the_mean_size": 2.6, "mean_absolute_difference_in_changes_between_members_as_percent_of_their_mean_size": 0.6}, "TASK against HSE06": {"on_each_member's_sign": {"agree": 3, "disagree": 0}, "on_each_pair's_order": {"agree": 2, "disagree": 0, "too_close_to_tell": 1}, "mean_difference": -0.098, "mean_absolute_difference_as_percent_of_the_mean_size": 9.8, "mean_absolute_difference_in_changes_between_members_as_percent_of_their_mean_size": 2.8}, "LAK against HSE06": {"on_each_member's_sign": {"agree": 3, "disagree": 0}, "on_each_pair's_order": {"agree": 2, "disagree": 0, "too_close_to_tell": 1}, "mean_difference": -0.0443, "mean_absolute_difference_as_percent_of_the_mean_size": 4.4, "mean_absolute_difference_in_changes_between_members_as_percent_of_their_mean_size": 3.9}}}, {"quantity": "the electrons' optical mass, in free electron masses", "methods_and_checks": ["Plane-wave PAW calculations in VASP 6.6.1 (our patched build) of ordered supercells with the undoped lattice, on r²SCAN's structures (with rVV10 in a layered host), with no spin–orbit coupling. Our own script unfolds their bands onto the host's. The masses missed our check against measured plasma energies: for 10 pairs of host and dopant, HSE06's median error was 32%, and the meta-GGAs' 19 to 34%. In HSE06, Mo in In₂O₃ got no mass, and counts as a miss. P in Ge was within 1%, Sn in In₂O₃ about 10% too light, C in GaAs 45% too heavy, and Nb in SrTiO₃ 65% too light. Two labs' masses for Al in ZnO themselves differ by a factor of 1.8. Between two shapes of cell, for 120 donors and acceptors in r²SCAN, the dopant's effect on the Fermi level differed by a median of 0.006 eV (2% of its depth), and for one in ten by over 0.04 eV (9%). Its effect on the mass differed by under 4% of the mass for nine in ten."], "members": [{"member": "H", "note": "It takes the site O 4i, beside 3 Ga (1 of them tetrahedral). Another site or form lies close, and the other methods might prefer it. In HSE06, r²SCAN, TASK and LAK its effect on the Fermi level is uncertain.", "HSE06": 0.49, "r²SCAN": 0.518, "TASK": 0.56, "LAK": 0.522}, {"member": "F", "note": "It takes the site O 4i, beside 3 Ga (1 of them tetrahedral). Another site or form lies close, and the other methods might prefer it.", "HSE06": 0.405, "r²SCAN": 0.427, "TASK": 0.44, "LAK": 0.429}, {"member": "Cl", "note": "It takes the site O 4i, beside 3 Ga (1 of them tetrahedral).", "HSE06": 0.407, "r²SCAN": 0.429, "TASK": 0.441, "LAK": 0.431}], "agreement": {"margin": 0.04, "all methods": {"on_each_member's_sign": {"agree": 3, "disagree": 0}, "on_each_pair's_order": {"agree": 2, "disagree": 0, "too_close_to_tell": 1}}, "r²SCAN against HSE06": {"on_each_member's_sign": {"agree": 3, "disagree": 0}, "on_each_pair's_order": {"agree": 2, "disagree": 0, "too_close_to_tell": 1}, "mean_difference": 0.024, "mean_absolute_difference_as_percent_of_the_mean_size": 5.5, "mean_absolute_difference_in_changes_between_members_as_percent_of_their_mean_size": 7.1}, "TASK against HSE06": {"on_each_member's_sign": {"agree": 3, "disagree": 0}, "on_each_pair's_order": {"agree": 2, "disagree": 0, "too_close_to_tell": 1}, "mean_difference": 0.0463, "mean_absolute_difference_as_percent_of_the_mean_size": 10.7, "mean_absolute_difference_in_changes_between_members_as_percent_of_their_mean_size": 42.4}, "LAK against HSE06": {"on_each_member's_sign": {"agree": 3, "disagree": 0}, "on_each_pair's_order": {"agree": 2, "disagree": 0, "too_close_to_tell": 1}, "mean_difference": 0.0267, "mean_absolute_difference_as_percent_of_the_mean_size": 6.1, "mean_absolute_difference_in_changes_between_members_as_percent_of_their_mean_size": 9.4}}}, {"quantity": "the electrons' optical mass over that of the undoped host's rigid bands with as many, less one, in %", "methods_and_checks": ["Plane-wave PAW calculations in VASP 6.6.1 (our patched build) of ordered supercells with the undoped lattice, on r²SCAN's structures (with rVV10 in a layered host), with no spin–orbit coupling. Our own script unfolds their bands onto the host's. Between two shapes of cell, for 120 donors and acceptors in r²SCAN, the dopant's effect on the Fermi level differed by a median of 0.006 eV (2% of its depth), and for one in ten by over 0.04 eV (9%). Its effect on the mass differed by under 4% of the mass for nine in ten."], "members": [{"member": "H", "note": "It takes the site O 4i, beside 3 Ga (1 of them tetrahedral). Another site or form lies close, and the other methods might prefer it. In HSE06, r²SCAN, TASK and LAK its effect on the Fermi level is uncertain.", "HSE06": 19.0, "r²SCAN": 22.0, "TASK": 28.0, "LAK": 22.0}, {"member": "F", "note": "It takes the site O 4i, beside 3 Ga (1 of them tetrahedral). Another site or form lies close, and the other methods might prefer it.", "HSE06": -2.0, "r²SCAN": 0.0, "TASK": 0.0, "LAK": 0.0}, {"member": "Cl", "note": "It takes the site O 4i, beside 3 Ga (1 of them tetrahedral).", "HSE06": -1.0, "r²SCAN": 1.0, "TASK": 1.0, "LAK": 1.0}], "agreement": {"margin": 8.0, "all methods": {"on_each_member's_sign": {"agree": 1, "disagree": 0, "too_close_to_tell": 2}, "on_each_pair's_order": {"agree": 2, "disagree": 0, "too_close_to_tell": 1}}, "r²SCAN against HSE06": {"on_each_member's_sign": {"agree": 1, "disagree": 0, "too_close_to_tell": 2}, "on_each_pair's_order": {"agree": 2, "disagree": 0, "too_close_to_tell": 1}, "mean_difference": 2.33, "mean_absolute_difference_as_percent_of_the_mean_size": null, "mean_absolute_difference_in_changes_between_members_as_percent_of_their_mean_size": 4.8}, "TASK against HSE06": {"on_each_member's_sign": {"agree": 1, "disagree": 0, "too_close_to_tell": 2}, "on_each_pair's_order": {"agree": 2, "disagree": 0, "too_close_to_tell": 1}, "mean_difference": 4.33, "mean_absolute_difference_as_percent_of_the_mean_size": null, "mean_absolute_difference_in_changes_between_members_as_percent_of_their_mean_size": 33.3}, "LAK against HSE06": {"on_each_member's_sign": {"agree": 1, "disagree": 0, "too_close_to_tell": 2}, "on_each_pair's_order": {"agree": 2, "disagree": 0, "too_close_to_tell": 1}, "mean_difference": 2.33, "mean_absolute_difference_as_percent_of_the_mean_size": null, "mean_absolute_difference_in_changes_between_members_as_percent_of_their_mean_size": 4.8}}}, {"quantity": "the rise of the vertical absorption edge with electrons, at the undoped lattice, in eV", "methods_and_checks": ["Plane-wave PAW calculations in VASP 6.6.1 (our patched build) of ordered supercells with the undoped lattice, on r²SCAN's structures (with rVV10 in a layered host), with no spin–orbit coupling. Our own script unfolds their bands onto the host's. None of these functionals has the carriers' dynamical screening, which narrows a real doped crystal's gap, and only the hybrid has part of their exchange. The rise of the absorption edge, or of the Fermi level over the valence edge, missed our check: for 10 donors in oxides and GaN, HSE06's was always above the measured one, by a median of 0.24 eV, or 82%, and the meta-GGAs' by 0.23 to 0.29 eV. It had the right order in 39 of the 41 pairs of one lab's samples that differ by over 0.05 eV."], "members": [{"member": "H", "note": "It takes the site O 4i, beside 3 Ga (1 of them tetrahedral). Another site or form lies close, and the other methods might prefer it. In HSE06, r²SCAN, TASK and LAK its effect on the Fermi level is uncertain.", "HSE06": 0.923, "r²SCAN": 0.989, "TASK": 0.868, "LAK": 0.969}, {"member": "F", "note": "It takes the site O 4i, beside 3 Ga (1 of them tetrahedral). Another site or form lies close, and the other methods might prefer it.", "HSE06": 0.916, "r²SCAN": 0.98, "TASK": 0.891, "LAK": 0.958}, {"member": "Cl", "note": "It takes the site O 4i, beside 3 Ga (1 of them tetrahedral).", "HSE06": 0.972, "r²SCAN": 1.04, "TASK": 0.94, "LAK": 1.029}], "agreement": {"margin": 0.03, "all methods": {"on_each_member's_sign": {"agree": 3, "disagree": 0}, "on_each_pair's_order": {"agree": 2, "disagree": 0, "too_close_to_tell": 1}}, "r²SCAN against HSE06": {"on_each_member's_sign": {"agree": 3, "disagree": 0}, "on_each_pair's_order": {"agree": 2, "disagree": 0, "too_close_to_tell": 1}, "mean_difference": 0.066, "mean_absolute_difference_as_percent_of_the_mean_size": 7.0, "mean_absolute_difference_in_changes_between_members_as_percent_of_their_mean_size": 7.1}, "TASK against HSE06": {"on_each_member's_sign": {"agree": 3, "disagree": 0}, "on_each_pair's_order": {"agree": 2, "disagree": 0, "too_close_to_tell": 1}, "mean_difference": -0.0373, "mean_absolute_difference_as_percent_of_the_mean_size": 4.0, "mean_absolute_difference_in_changes_between_members_as_percent_of_their_mean_size": 53.6}, "LAK against HSE06": {"on_each_member's_sign": {"agree": 3, "disagree": 0}, "on_each_pair's_order": {"agree": 2, "disagree": 0, "too_close_to_tell": 1}, "mean_difference": 0.0483, "mean_absolute_difference_as_percent_of_the_mean_size": 5.2, "mean_absolute_difference_in_changes_between_members_as_percent_of_their_mean_size": 26.8}}}, {"quantity": "the lattice's mean linear strain over the dopants' density, in Å³", "methods_and_checks": ["r²SCAN in VASP 6.6.1 (our patched build): the stress of an ordered supercell, relaxed at the undoped lattice, over the host's stiffness. Against measured lattices, for 17 dopants in Si, Ge, diamond, GaAs, GaSb and two oxides, the median error in the strain over the dopants' density was 0.25 Å³, or 9%, with every sign right, which passed our check. In those oxides, Nb's in SrTiO₃ was 1% too large, and Sn's in In₂O₃ 37% too small. It has no layered host."], "members": [{"member": "H", "note": "It takes the site O 4i, beside 3 Ga (1 of them tetrahedral). Another site or form lies close, and the other methods might prefer it. In HSE06, r²SCAN, TASK and LAK its effect on the Fermi level is uncertain.", "r²SCAN": 2.14}, {"member": "F", "note": "It takes the site O 4i, beside 3 Ga (1 of them tetrahedral). Another site or form lies close, and the other methods might prefer it.", "r²SCAN": 2.56}, {"member": "Cl", "note": "It takes the site O 4i, beside 3 Ga (1 of them tetrahedral).", "r²SCAN": 5.43}]}, {"quantity": "the scattering potential for electrons, in eV Å³", "methods_and_checks": ["Plane-wave PAW calculations in VASP 6.6.1 (our patched build) of ordered supercells with the undoped lattice, on r²SCAN's structures (with rVV10 in a layered host), with no spin–orbit coupling. Our own script unfolds their bands onto the host's. The array folds host states near the conduction edge onto each other, and the dopant's self-consistent potential mixes them. The scattering potential is the root-mean-square matrix element between those that first become nearly level, about 1.19 eV from the edge and 0.67 Å⁻¹ apart, times the cell's volume. Where a second band is nearly level at the same wavevector, the mean includes the element with it too, which may be zero by symmetry. In the Born approximation the rate of scattering between them goes as its square. It isn't a mobility, and says nothing of scattering between other states. It's left out where the dopant mixes them strongly with further levels. It hasn't been checked against measurements."], "members": [{"member": "H", "note": "It takes the site O 4i, beside 3 Ga (1 of them tetrahedral). Another site or form lies close, and the other methods might prefer it. In HSE06, r²SCAN, TASK and LAK its effect on the Fermi level is uncertain.", "HSE06": 110.0, "r²SCAN": 100.0, "TASK": 93.0, "LAK": 100.0}, {"member": "F", "note": "It takes the site O 4i, beside 3 Ga (1 of them tetrahedral). Another site or form lies close, and the other methods might prefer it.", "HSE06": 59.0, "r²SCAN": 52.0, "TASK": 53.0, "LAK": 59.0}, {"member": "Cl", "note": "It takes the site O 4i, beside 3 Ga (1 of them tetrahedral).", "HSE06": 36.0, "r²SCAN": 31.0, "TASK": 40.0, "LAK": 33.0}], "agreement": {"margin": 10.0, "all methods": {"on_each_member's_sign": {"agree": 3, "disagree": 0}, "on_each_pair's_order": {"agree": 3, "disagree": 0}}, "r²SCAN against HSE06": {"on_each_member's_sign": {"agree": 3, "disagree": 0}, "on_each_pair's_order": {"agree": 3, "disagree": 0}, "mean_difference": -7.33, "mean_absolute_difference_as_percent_of_the_mean_size": 10.7, "mean_absolute_difference_in_changes_between_members_as_percent_of_their_mean_size": 6.8}, "TASK against HSE06": {"on_each_member's_sign": {"agree": 3, "disagree": 0}, "on_each_pair's_order": {"agree": 3, "disagree": 0}, "mean_difference": -6.33, "mean_absolute_difference_as_percent_of_the_mean_size": 13.2, "mean_absolute_difference_in_changes_between_members_as_percent_of_their_mean_size": 28.4}, "LAK against HSE06": {"on_each_member's_sign": {"agree": 3, "disagree": 0}, "on_each_pair's_order": {"agree": 3, "disagree": 0}, "mean_difference": -4.33, "mean_absolute_difference_as_percent_of_the_mean_size": 6.3, "mean_absolute_difference_in_changes_between_members_as_percent_of_their_mean_size": 13.5}}}]}